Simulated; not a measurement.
{"series": "recombinative desorption, as the site changes (reaction: Cl* + H* → HCl(g); crystal: Si; face: (001)-2×1; cover of the other sites: H; top layers: with its top layer of Ge)", "what_changes": "the site", "about": "These values are gathered from the members' own records, and the series may have further members that aren't given here. A pair of members is compared in the methods that have both. The methods disagree on it if two put it in opposite orders, each by more than any stated margin, and it's otherwise too close to tell if one is within that margin. Signs are counted likewise. A percentage is null where the mean size is within the margin. Agreement between methods doesn't show that they're right.", "quantities": [{"quantity": "the largest rise on the whole way from the reactants to the products, any desorption included, in eV", "methods_and_checks": [{"for": ["at neighbouring atoms of two dimers in one row (Ge–Cl and Ge–H)", "with one atom from each of two neighbouring top atoms that aren't dimerised (GeH–Cl and GeH–H)"], "about": "Plane-wave PAW DFT on slabs in the DFT code, with no zero-point terms. A learned potential proposed the structures, r²SCAN+rVV10 converged them, and any other method is a single point on those. This sort of step missed our check against measurements. Against 6 measured barriers to the desorption of H₂ from Si, Ge and diamond, and of HCl and HBr from Ge, with zero-point terms added and the lowest of our mechanisms for each, r²SCAN+rVV10 was off by 0.33 eV on average (15% of their mean size), and too high in 4. On the same structures the error was 0.34 eV (15%) in HSE06-D3(BJ), 0.43 eV (19%) in rev-vdW-DF2, 0.49 eV (21%) in RPBE. Of 8 differences over 0.3 eV between those cases, r²SCAN+rVV10 had the right sign in 8, and was off by 0.63 eV (39%) on average. Most of the references rest on desorption peaks with an assumed prefactor, and are uncertain by about 15%. The largest misses, on diamond, are each for one mechanism. RPBE has no dispersion term, so can put a state that dispersion binds, as it does a large adsorbed molecule, far too high. The methods' agreement is therefore also counted without it."}, {"for": ["at the two atoms of one dimer (Ge–Cl and Ge–H)", "with both atoms from the first of two neighbouring top atoms that aren't dimerised (GeH–Cl and GeH–H)"], "about": "Plane-wave PAW DFT on slabs in the DFT code, with no zero-point terms. A learned potential proposed the structures, r²SCAN+rVV10 converged them, and any other method is a single point on those. This sort of step missed our check against measurements. Against 6 measured barriers to the desorption of H₂ from Si, Ge and diamond, and of HCl and HBr from Ge, with zero-point terms added and the lowest of our mechanisms for each, r²SCAN+rVV10 was off by 0.33 eV on average (15% of their mean size), and too high in 4. On the same structures the error was 0.34 eV (15%) in HSE06-D3(BJ), 0.43 eV (19%) in rev-vdW-DF2, 0.49 eV (21%) in RPBE. Of 8 differences over 0.3 eV between those cases, r²SCAN+rVV10 had the right sign in 8, and was off by 0.63 eV (39%) on average. Most of the references rest on desorption peaks with an assumed prefactor, and are uncertain by about 15%. The largest misses, on diamond, are each for one mechanism. RPBE has no dispersion term, so can put a state that dispersion binds, as it does a large adsorbed molecule, far too high. The methods' agreement is therefore also counted without it. A value “on a cluster” is a hybrid's on the slab, corrected to the named method on a cluster that is cut from it, and so isn't independent of that hybrid's."}], "members": [{"member": "at neighbouring atoms of two dimers in one row (Ge–Cl and Ge–H)", "note": "No path was found."}, {"member": "at the two atoms of one dimer (Ge–Cl and Ge–H)", "note": "No saddle was found.", "r²SCAN+rVV10": 2.2, "CCSD(T) on a cluster": 2.2, "HSE06-D3(BJ)": 2.18, "rev-vdW-DF2": 1.87, "RPBE": 1.54, "ωB97M-V": 2.29}, {"member": "with both atoms from the first of two neighbouring top atoms that aren't dimerised (GeH–Cl and GeH–H)", "r²SCAN+rVV10": 1.86, "CCSD(T) on a cluster": 2.13, "HSE06-D3(BJ)": 1.96, "rev-vdW-DF2": 1.63, "RPBE": 1.57, "ωB97M-V": 2.16}, {"member": "with one atom from each of two neighbouring top atoms that aren't dimerised (GeH–Cl and GeH–H)", "note": "No path was found."}], "agreement": {"margin": 0.03, "all methods but CCSD(T) on a cluster and RPBE": {"on_each_member's_sign": {"agree": 2, "disagree": 0}, "on_each_pair's_order": {"agree": 1, "disagree": 0}}, "all methods": {"on_each_member's_sign": {"agree": 2, "disagree": 0}, "on_each_pair's_order": {"agree": 0, "disagree": 0, "too_close_to_tell": 1}}, "HSE06-D3(BJ) against r²SCAN+rVV10": {"on_each_member's_sign": {"agree": 2, "disagree": 0}, "on_each_pair's_order": {"agree": 1, "disagree": 0}, "mean_difference": 0.04, "mean_absolute_difference_as_percent_of_the_mean_size": 3.0, "mean_absolute_difference_in_changes_between_members_as_percent_of_their_mean_size": 35.3}, "rev-vdW-DF2 against r²SCAN+rVV10": {"on_each_member's_sign": {"agree": 2, "disagree": 0}, "on_each_pair's_order": {"agree": 1, "disagree": 0}, "mean_difference": -0.28, "mean_absolute_difference_as_percent_of_the_mean_size": 13.8, "mean_absolute_difference_in_changes_between_members_as_percent_of_their_mean_size": 29.4}, "ωB97M-V against r²SCAN+rVV10": {"on_each_member's_sign": {"agree": 2, "disagree": 0}, "on_each_pair's_order": {"agree": 1, "disagree": 0}, "mean_difference": 0.195, "mean_absolute_difference_as_percent_of_the_mean_size": 9.6, "mean_absolute_difference_in_changes_between_members_as_percent_of_their_mean_size": 61.8}, "CCSD(T) on a cluster against r²SCAN+rVV10": {"on_each_member's_sign": {"agree": 2, "disagree": 0}, "on_each_pair's_order": {"agree": 1, "disagree": 0}, "mean_difference": 0.135, "mean_absolute_difference_as_percent_of_the_mean_size": 6.7, "mean_absolute_difference_in_changes_between_members_as_percent_of_their_mean_size": 79.4}, "RPBE against r²SCAN+rVV10": {"on_each_member's_sign": {"agree": 2, "disagree": 0}, "on_each_pair's_order": {"agree": 0, "disagree": 0, "too_close_to_tell": 1}, "mean_difference": -0.475, "mean_absolute_difference_as_percent_of_the_mean_size": 23.4, "mean_absolute_difference_in_changes_between_members_as_percent_of_their_mean_size": 108.8}}}, {"quantity": "the reaction energy, in eV", "methods_and_checks": [{"for": ["at neighbouring atoms of two dimers in one row (Ge–Cl and Ge–H)", "with one atom from each of two neighbouring top atoms that aren't dimerised (GeH–Cl and GeH–H)"], "about": "Plane-wave PAW DFT on slabs in the DFT code, with no zero-point terms. A learned potential proposed the structures, r²SCAN+rVV10 converged them, and any other method is a single point on those. This sort of step missed our check against measurements. Against 6 measured barriers to the desorption of H₂ from Si, Ge and diamond, and of HCl and HBr from Ge, with zero-point terms added and the lowest of our mechanisms for each, r²SCAN+rVV10 was off by 0.33 eV on average (15% of their mean size), and too high in 4. On the same structures the error was 0.34 eV (15%) in HSE06-D3(BJ), 0.43 eV (19%) in rev-vdW-DF2, 0.49 eV (21%) in RPBE. Of 8 differences over 0.3 eV between those cases, r²SCAN+rVV10 had the right sign in 8, and was off by 0.63 eV (39%) on average. Most of the references rest on desorption peaks with an assumed prefactor, and are uncertain by about 15%. The largest misses, on diamond, are each for one mechanism. RPBE has no dispersion term, so can put a state that dispersion binds, as it does a large adsorbed molecule, far too high. The methods' agreement is therefore also counted without it."}, {"for": ["at the two atoms of one dimer (Ge–Cl and Ge–H)", "with both atoms from the first of two neighbouring top atoms that aren't dimerised (GeH–Cl and GeH–H)"], "about": "Plane-wave PAW DFT on slabs in the DFT code, with no zero-point terms. A learned potential proposed the structures, r²SCAN+rVV10 converged them, and any other method is a single point on those. This sort of step missed our check against measurements. Against 6 measured barriers to the desorption of H₂ from Si, Ge and diamond, and of HCl and HBr from Ge, with zero-point terms added and the lowest of our mechanisms for each, r²SCAN+rVV10 was off by 0.33 eV on average (15% of their mean size), and too high in 4. On the same structures the error was 0.34 eV (15%) in HSE06-D3(BJ), 0.43 eV (19%) in rev-vdW-DF2, 0.49 eV (21%) in RPBE. Of 8 differences over 0.3 eV between those cases, r²SCAN+rVV10 had the right sign in 8, and was off by 0.63 eV (39%) on average. Most of the references rest on desorption peaks with an assumed prefactor, and are uncertain by about 15%. The largest misses, on diamond, are each for one mechanism. RPBE has no dispersion term, so can put a state that dispersion binds, as it does a large adsorbed molecule, far too high. The methods' agreement is therefore also counted without it. A value “on a cluster” is a hybrid's on the slab, corrected to the named method on a cluster that is cut from it, and so isn't independent of that hybrid's."}], "members": [{"member": "at neighbouring atoms of two dimers in one row (Ge–Cl and Ge–H)", "r²SCAN+rVV10": 2.41, "HSE06-D3(BJ)": 2.44, "rev-vdW-DF2": 2.24, "RPBE": 1.92}, {"member": "at the two atoms of one dimer (Ge–Cl and Ge–H)", "r²SCAN+rVV10": 2.2, "CCSD(T) on a cluster": 2.2, "HSE06-D3(BJ)": 2.18, "rev-vdW-DF2": 1.87, "RPBE": 1.54, "ωB97M-V": 2.29}, {"member": "with both atoms from the first of two neighbouring top atoms that aren't dimerised (GeH–Cl and GeH–H)", "r²SCAN+rVV10": 1.47, "CCSD(T) on a cluster": 1.59, "HSE06-D3(BJ)": 1.48, "rev-vdW-DF2": 1.2, "RPBE": 0.81, "ωB97M-V": 1.58}, {"member": "with one atom from each of two neighbouring top atoms that aren't dimerised (GeH–Cl and GeH–H)", "r²SCAN+rVV10": 0.47, "HSE06-D3(BJ)": 0.49, "rev-vdW-DF2": 0.42, "RPBE": -0.01, "ωB97M-V": 0.5}], "agreement": {"margin": 0.03, "all methods but RPBE and CCSD(T) on a cluster": {"on_each_member's_sign": {"agree": 4, "disagree": 0}, "on_each_pair's_order": {"agree": 6, "disagree": 0}}, "all methods": {"on_each_member's_sign": {"agree": 3, "disagree": 0, "too_close_to_tell": 1}, "on_each_pair's_order": {"agree": 6, "disagree": 0}}, "HSE06-D3(BJ) against r²SCAN+rVV10": {"on_each_member's_sign": {"agree": 4, "disagree": 0}, "on_each_pair's_order": {"agree": 6, "disagree": 0}, "mean_difference": 0.01, "mean_absolute_difference_as_percent_of_the_mean_size": 1.2, "mean_absolute_difference_in_changes_between_members_as_percent_of_their_mean_size": 2.4}, "rev-vdW-DF2 against r²SCAN+rVV10": {"on_each_member's_sign": {"agree": 4, "disagree": 0}, "on_each_pair's_order": {"agree": 6, "disagree": 0}, "mean_difference": -0.205, "mean_absolute_difference_as_percent_of_the_mean_size": 12.5, "mean_absolute_difference_in_changes_between_members_as_percent_of_their_mean_size": 14.4}, "ωB97M-V against r²SCAN+rVV10": {"on_each_member's_sign": {"agree": 3, "disagree": 0}, "on_each_pair's_order": {"agree": 3, "disagree": 0}, "mean_difference": 0.0767, "mean_absolute_difference_as_percent_of_the_mean_size": 5.6, "mean_absolute_difference_in_changes_between_members_as_percent_of_their_mean_size": 4.6}, "RPBE against r²SCAN+rVV10": {"on_each_member's_sign": {"agree": 3, "disagree": 0, "too_close_to_tell": 1}, "on_each_pair's_order": {"agree": 6, "disagree": 0}, "mean_difference": -0.573, "mean_absolute_difference_as_percent_of_the_mean_size": 35.0, "mean_absolute_difference_in_changes_between_members_as_percent_of_their_mean_size": 10.8}, "CCSD(T) on a cluster against r²SCAN+rVV10": {"on_each_member's_sign": {"agree": 2, "disagree": 0}, "on_each_pair's_order": {"agree": 1, "disagree": 0}, "mean_difference": 0.06, "mean_absolute_difference_as_percent_of_the_mean_size": 3.3, "mean_absolute_difference_in_changes_between_members_as_percent_of_their_mean_size": 16.4}}}]}